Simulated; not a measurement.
{"material": "amorphous Hf₀.₆Al₀.₄O₁.₈ on Ge", "family": "amorphous insulators on silicon, germanium and other cubic channels", "design": {"channel": "Ge", "host": "Hf", "guest": "Al", "share": 0.4, "nitrogen": 0}, "what": "one periodic stack of amorphous Hf₀.₆Al₀.₄O₁.₈ and Ge(001), with two interfaces", "formula": "Al18Hf27Ge88O97", "method": "A stack is periodic, with two abrupt interfaces on Ge(001), and has no native oxide, interlayer, hydrogen or fixed charge. The insulator has just enough extra anions to take the electrons of the faces' cut bonds. The insulator was melted and quenched between the faces by the learned potential PET-MAD, with every mass set to 25 u, under restraints that keep the channel whole, its back bonds free of anions, the anions apart and the film unpolarised. Then r²SCAN relaxed it for up to about eight steps at one k-point, with the channel's inner planes held, and lined up the two sides by the potentials at their atoms. The insulator's edges are medians over 6 cells of the glass alone, which PET-MAD quenched and r²SCAN relaxed. They are from PBE0 with 1/ε∞ of exact exchange, in one snapshot of PET-MAD's zero-point and 300 K vibrations. The channel's edges are HSE06's at r²SCAN's lattice, with the valence edge raised as spin–orbit coupling raises r²SCAN's. The code is our DFT code, but for the channel's lattice and spin–orbit shift and the glass's ε∞, which are VASP's.", "check_against_measurements": {"summary": "This method failed its check, against internal photoemission from one group on 12 channels and photoemission from seven groups on silicon. Between channels, a change in the insulator's conduction edge over the channel's valence edge was 0.68 eV off (root mean square), where 0.5 was allowed and predicting no change gives 0.70. A change of insulator was 0.69 eV off for electrons, against 0.64, and 0.87 for holes, against 0.92. Without silica, both were about twice as far off as predicting no change. Against internal photoemission, the conduction edges of insulators other than silica lay 0.5 eV too low on silicon, on average, and 0.5 eV too high on germanium. Barriers for holes were 0.7 eV too high on average, and Al₂O₃'s and HfO₂'s on silicon 0.9 to 2.3 eV too high. Nine of the alloy channels weren't compared, SiGe among them. The channel's gap, which the barrier for electrons subtracts, is unchecked, as are the density, the permittivity and the bonds.", "properties": {}}, "caveats": ["The potential feels no long-range field, and it sets where the ions near the interface end up, and so the interface's dipole. Melting eight pairs again in r²SCAN moved their mean barriers by up to 0.7 eV, and the standard errors leave that out.", "A stack has a gap if r²SCAN gives it over 0.3 eV at its one k-point. The others are averaged in, and the mean is unsound if they are the majority.", "By our own rule, a cell is partly crystallised if its cations' strongest Bragg peak is over half a perfect crystal's. Glassy ones have 0.15 to 0.4 of it, and some lie between.", "The hybrid's gaps of these glasses can miss those of real films by about 2 eV either way. Silica's is 9.9 eV against a measured 8.9 (Afanas'ev and Stesmans, 2000)."], "against_photoemission": "This very pair wasn't compared. In the check's HfO₂ on Ge, the insulator's conduction edge over the channel's valence edge is 0.52 eV above one group's measured value, and the barrier for holes is within 0.1 eV of what follows from that group's gap of the insulator. This design may miss by another amount.", "this_stack": {"electron_barrier_ev": 2.695, "hole_barrier_ev": 3.267, "r2scan_gap_at_one_k_point_ev": 0.706}, "mean_of_all_stacks": {"electron_barrier_ev": 2.823, "hole_barrier_ev": 3.141, "percent_with_a_gap": 100.0}, "partly_crystallised": false, "strongest_bragg_peak_of_the_cations": 0.273, "mean_atom_of_the_channel_faces": {"bonds_to_insulator_anions": 2.062, "bonds_to_insulator_cations": 0.0, "bonds_along_the_face": 0.0, "share_with_under_four_bonds": 0.0}, "largest_force_left_ev_angstrom": 0.028, "quench_ps": 13.8, "structure_from_learned_potential": {"lattice_angstrom": [[11.361, 0.0, 0.0], [0.0, 11.361, 0.0], [0.0, 0.0, 30.969]], "sites_fractional": [["Ge", 0.9785, 0.9962, 0.4585], ["Ge", 0.2721, 0.3085, 0.4858], ["Ge", 0.0059, 0.5243, 0.4616], ["Ge", 0.2228, 0.7249, 0.4562], ["Ge", 0.5074, 0.0252, 0.4625], ["Ge", 0.7367, 0.2255, 0.4491], ["Ge", 0.4781, 0.4893, 0.4563], ["Ge", 0.7879, 0.7718, 0.4668], ["Ge", 0.1259, 0.3678, 0.4222], ["Ge", 0.3608, 0.1477, 0.4197], ["Ge", 0.1243, 0.8826, 0.4152], ["Ge", 0.3603, 0.6172, 0.4096], ["Ge", 0.6248, 0.3811, 0.4122], ["Ge", 0.8709, 0.1123, 0.4058], ["Ge", 0.6231, 0.8683, 0.4216], ["Ge", 0.876, 0.6359, 0.4128], ["Ge", 0.0025, 0.2496, 0.3693], ["Ge", 0.256, 0.0061, 0.3702], ["Ge", 0.0051, 0.7552, 0.3673], ["Ge", 0.2394, 0.4881, 0.3671], ["Ge", 0.4977, 0.25, 0.3684], ["Ge", 0.7383, 0.9871, 0.3667], ["Ge", 0.4986, 0.748, 0.3703], ["Ge", 0.7528, 0.5047, 0.368], ["Ge", 0.125, 0.125, 0.321], ["Ge", 0.375, 0.375, 0.321], ["Ge", 0.125, 0.625, 0.321], ["Ge", 0.375, 0.875, 0.321], ["Ge", 0.625, 0.125, 0.321], ["Ge", 0.875, 0.375, 0.321], ["Ge", 0.625, 0.625, 0.321], ["Ge", 0.875, 0.875, 0.321], ["Ge", 0.0, 0.0, 0.2751], ["Ge", 0.25, 0.25, 0.2751], ["Ge", 0.0, 0.5, 0.2751], ["Ge", 0.25, 0.75, 0.2751], ["Ge", 0.5, 0.0, 0.2751], ["Ge", 0.75, 0.25, 0.2751], ["Ge", 0.5, 0.5, 0.2751], ["Ge", 0.75, 0.75, 0.2751], ["Ge", 0.125, 0.375, 0.2293], ["Ge", 0.375, 0.125, 0.2293], ["Ge", 0.125, 0.875, 0.2293], ["Ge", 0.375, 0.625, 0.2293], ["Ge", 0.625, 0.375, 0.2293], ["Ge", 0.875, 0.125, 0.2293], ["Ge", 0.625, 0.875, 0.2293], ["Ge", 0.875, 0.625, 0.2293], ["Ge", 0.0, 0.25, 0.1834], ["Ge", 0.25, 0.0, 0.1834], ["Ge", 0.0, 0.75, 0.1834], ["Ge", 0.25, 0.5, 0.1834], ["Ge", 0.5, 0.25, 0.1834], ["Ge", 0.75, 0.0, 0.1834], ["Ge", 0.5, 0.75, 0.1834], ["Ge", 0.75, 0.5, 0.1834], ["Ge", 0.125, 0.125, 0.1376], ["Ge", 0.375, 0.375, 0.1376], ["Ge", 0.125, 0.625, 0.1376], ["Ge", 0.375, 0.875, 0.1376], ["Ge", 0.625, 0.125, 0.1376], ["Ge", 0.875, 0.375, 0.1376], ["Ge", 0.625, 0.625, 0.1376], ["Ge", 0.875, 0.875, 0.1376], ["Ge", 0.0029, 0.0025, 0.0891], ["Ge", 0.254, 0.2446, 0.0917], ["Ge", 0.0022, 0.4995, 0.09], ["Ge", 0.2481, 0.752, 0.0895], ["Ge", 0.4971, 0.002, 0.0901], ["Ge", 0.7542, 0.2528, 0.0902], ["Ge", 0.5065, 0.4956, 0.0934], ["Ge", 0.7485, 0.7553, 0.093], ["Ge", 0.1362, 0.3727, 0.0472], ["Ge", 0.375, 0.1236, 0.0414], ["Ge", 0.1302, 0.8815, 0.0399], ["Ge", 0.3817, 0.6201, 0.0508], ["Ge", 0.6376, 0.3854, 0.0447], ["Ge", 0.8932, 0.147, 0.0436], ["Ge", 0.628, 0.882, 0.0463], ["Ge", 0.8738, 0.6328, 0.048], ["Ge", 0.0356, 0.2573, 0.9923], ["Ge", 0.2287, 0.0285, 0.9896], ["Ge", 0.9746, 0.773, 0.9998], ["Ge", 0.2846, 0.4752, 0.0049], ["Ge", 0.498, 0.2699, 0.0027], ["Ge", 0.7695, 0.008, 0.0053], ["Ge", 0.5158, 0.7324, 0.0075], ["Ge", 0.7349, 0.5422, 0.9981], ["O", 0.14, 0.3914, 0.8782], ["O", 0.6905, 0.8417, 0.9137], ["O", 0.0296, 0.6829, 0.7355], ["O", 0.5923, 0.5803, 0.7973], ["Al", 0.7906, 0.5428, 0.5347], ["O", 0.6845, 0.0199, 0.5782], ["O", 0.4505, 0.4837, 0.5871], ["Al", 0.8728, 0.5008, 0.634], ["O", 0.2748, 0.9726, 0.9376], ["O", 0.875, 0.6111, 0.6779], ["O", 0.4232, 0.7944, 0.97], ["O", 0.017, 0.9943, 0.7983], ["Al", 0.1691, 0.5732, 0.6364], ["O", 0.5337, 0.401, 0.8435], ["O", 0.0402, 0.0958, 0.495], ["Al", 0.096, 0.3636, 0.7101], ["Al", 0.6933, 0.2967, 0.6416], ["Hf", 0.0963, 0.4661, 0.56], ["O", 0.0641, 0.6136, 0.8824], ["O", 0.8069, 0.9479, 0.7621], ["O", 0.1097, 0.6344, 0.4788], ["Hf", 0.7006, 0.027, 0.8055], ["Hf", 0.7358, 0.1556, 0.8987], ["O", 0.8064, 0.2516, 0.4981], ["O", 0.6123, 0.0565, 0.8653], ["O", 0.4181, 0.4754, 0.7251], ["Hf", 0.4461, 0.4677, 0.7933], ["O", 0.0709, 0.2764, 0.5709], ["Hf", 0.8065, 0.0143, 0.7007], ["Hf", 0.5377, 0.3913, 0.5459], ["O", 0.4653, 0.0432, 0.6243], ["Al", 0.9282, 0.2314, 0.6701], ["O", 0.1466, 0.8842, 0.7438], ["Hf", 0.3388, 0.0665, 0.6739], ["O", 0.2675, 0.6693, 0.7437], ["O", 0.1077, 0.7334, 0.6527], ["O", 0.0312, 0.9563, 0.8959], ["Hf", 0.2433, 0.804, 0.6967], ["O", 0.0025, 0.3488, 0.9498], ["O", 0.7714, 0.6847, 0.5121], ["O", 0.3865, 0.4805, 0.902], ["Al", 0.3742, 0.8551, 0.5375], ["Hf", 0.1297, 0.8767, 0.6032], ["Hf", 0.3629, 0.6066, 0.5562], ["Al", 0.5081, 0.3542, 0.7071], ["Hf", 0.166, 0.3661, 0.813], ["Al", 0.168, 0.2778, 0.6174], ["O", 0.2138, 0.4224, 0.6106], ["O", 0.5678, 0.241, 0.953], ["O", 0.2701, 0.1933, 0.5244], ["O", 0.9094, 0.1999, 0.8979], ["Al", 0.9879, 0.3398, 0.8915], ["O", 0.6444, 0.8448, 0.8247], ["Hf", 0.4855, 0.3383, 0.9033], ["Hf", 0.9098, 0.2825, 0.7743], ["O", 0.0822, 0.2632, 0.6657], ["Al", 0.9524, 0.7476, 0.6647], ["O", 0.9109, 0.0811, 0.6504], ["O", 0.8447, 0.3419, 0.6442], ["O", 0.1287, 0.1399, 0.9722], ["O", 0.1719, 0.1234, 0.8445], ["O", 0.2709, 0.9391, 0.5671], ["O", 0.3046, 0.7529, 0.5038], ["O", 0.3745, 0.056, 0.8118], ["O", 0.9486, 0.4961, 0.5168], ["Hf", 0.7015, 0.1718, 0.5426], ["Hf", 0.9919, 0.0905, 0.854], ["O", 0.0589, 0.5007, 0.783], ["O", 0.9432, 0.8282, 0.6133], ["O", 0.3036, 0.6477, 0.6598], ["O", 0.4339, 0.7531, 0.5722], ["O", 0.2246, 0.9039, 0.8429], ["Hf", 0.2256, 0.5437, 0.9006], ["O", 0.2814, 0.0935, 0.7379], ["Hf", 0.7133, 0.445, 0.8399], ["O", 0.613, 0.3915, 0.6716], ["O", 0.612, 0.6301, 0.9826], ["O", 0.2751, 0.1665, 0.6184], ["Hf", 0.9655, 0.8355, 0.7654], ["O", 0.9046, 0.7758, 0.8688], ["Al", 0.5921, 0.8984, 0.8763], ["O", 0.5832, 0.0821, 0.7652], ["O", 0.2031, 0.5377, 0.9631], ["O", 0.6797, 0.3192, 0.8881], ["Hf", 0.3232, 0.0521, 0.873], ["Hf", 0.3715, 0.1057, 0.5654], ["Al", 0.0163, 0.1423, 0.5475], ["O", 0.9217, 0.8685, 0.7007], ["O", 0.39, 0.3723, 0.9806], ["O", 0.8771, 0.1749, 0.7216], ["O", 0.1939, 0.951, 0.6542], ["O", 0.3308, 0.313, 0.797], ["O", 0.8671, 0.1314, 0.5635], ["Hf", 0.9081, 0.5599, 0.7438], ["Hf", 0.8904, 0.6098, 0.8977], ["O", 0.9702, 0.745, 0.9433], ["Hf", 0.4313, 0.1759, 0.7666], ["O", 0.8259, 0.0104, 0.8656], ["O", 0.4297, 0.3506, 0.4844], ["O", 0.824, 0.698, 0.7767], ["O", 0.8816, 0.4437, 0.8728], ["Al", 0.6936, 0.6983, 0.8114], ["O", 0.2283, 0.4369, 0.5181], ["O", 0.2666, 0.5315, 0.8143], ["O", 0.9441, 0.3967, 0.7171], ["O", 0.6684, 0.3, 0.5853], ["O", 0.3858, 0.2055, 0.8907], ["O", 0.6783, 0.4479, 0.5171], ["O", 0.4758, 0.5571, 0.5077], ["O", 0.0054, 0.2749, 0.8308], ["O", 0.8111, 0.4302, 0.7849], ["O", 0.5078, 0.2053, 0.5479], ["O", 0.3809, 0.9064, 0.696], ["Al", 0.3495, 0.8331, 0.9249], ["O", 0.7252, 0.9298, 0.6515], ["O", 0.5374, 0.3281, 0.7632], ["O", 0.4483, 0.98, 0.5158], ["O", 0.1895, 0.625, 0.5778], ["O", 0.6341, 0.1173, 0.4791], ["O", 0.0815, 0.7454, 0.81], ["O", 0.4304, 0.2161, 0.6994], ["O", 0.7942, 0.5404, 0.5898], ["Al", 0.1547, 0.6284, 0.782], ["O", 0.7389, 0.6118, 0.8583], ["Hf", 0.2007, 0.0043, 0.7886], ["O", 0.1013, 0.2801, 0.7579], ["O", 0.6819, 0.1475, 0.661], ["Al", 0.6173, 0.0313, 0.6303], ["Al", 0.3068, 0.56, 0.7055], ["Hf", 0.8553, 0.8905, 0.9154], ["O", 0.1767, 0.4838, 0.6929], ["O", 0.4407, 0.9032, 0.8869], ["O", 0.7549, 0.0551, 0.9507], ["O", 0.8796, 0.8938, 0.4855], ["O", 0.8007, 0.1773, 0.8095], ["O", 0.0213, 0.5195, 0.6188], ["Hf", 0.8582, 0.9823, 0.6012], ["O", 0.8132, 0.5435, 0.9503], ["Hf", 0.0974, 0.7963, 0.8719], ["O", 0.2491, 0.7308, 0.9035], ["O", 0.0398, 0.0104, 0.5796], ["O", 0.8728, 0.8956, 0.9867]]}, "structure_after_r2scan": {"lattice_angstrom": [[11.361, 0.0, 0.0], [0.0, 11.361, 0.0], [0.0, 0.0, 30.969]], "sites_fractional": [["Ge", 0.9717, 0.9989, 0.4568], ["Ge", 0.2563, 0.3219, 0.4866], ["Ge", 0.9985, 0.5321, 0.4593], ["Ge", 0.2155, 0.73, 0.4532], ["Ge", 0.4949, 0.0291, 0.4602], ["Ge", 0.7263, 0.2286, 0.449], ["Ge", 0.4675, 0.4926, 0.4544], ["Ge", 0.7799, 0.7754, 0.4634], ["Ge", 0.1193, 0.3743, 0.4229], ["Ge", 0.3505, 0.1511, 0.4177], ["Ge", 0.1207, 0.8893, 0.4138], ["Ge", 0.3547, 0.6217, 0.408], ["Ge", 0.6166, 0.3833, 0.4121], ["Ge", 0.863, 0.1175, 0.4059], ["Ge", 0.6151, 0.8731, 0.4214], ["Ge", 0.8693, 0.6393, 0.4103], ["Ge", 0.0011, 0.2494, 0.369], ["Ge", 0.2569, 0.0062, 0.368], ["Ge", 0.0048, 0.7556, 0.3664], ["Ge", 0.2373, 0.4875, 0.3665], ["Ge", 0.4946, 0.2468, 0.3676], ["Ge", 0.7363, 0.9871, 0.3661], ["Ge", 0.4982, 0.7486, 0.369], ["Ge", 0.7497, 0.5023, 0.367], ["Ge", 0.125, 0.125, 0.321], ["Ge", 0.375, 0.375, 0.321], ["Ge", 0.125, 0.625, 0.321], ["Ge", 0.375, 0.875, 0.321], ["Ge", 0.625, 0.125, 0.321], ["Ge", 0.875, 0.375, 0.321], ["Ge", 0.625, 0.625, 0.321], ["Ge", 0.875, 0.875, 0.321], ["Ge", 0.0, 0.0, 0.2751], ["Ge", 0.25, 0.25, 0.2751], ["Ge", 0.0, 0.5, 0.2751], ["Ge", 0.25, 0.75, 0.2751], ["Ge", 0.5, 0.0, 0.2751], ["Ge", 0.75, 0.25, 0.2751], ["Ge", 0.5, 0.5, 0.2751], ["Ge", 0.75, 0.75, 0.2751], ["Ge", 0.125, 0.375, 0.2293], ["Ge", 0.375, 0.125, 0.2293], ["Ge", 0.125, 0.875, 0.2293], ["Ge", 0.375, 0.625, 0.2293], ["Ge", 0.625, 0.375, 0.2293], ["Ge", 0.875, 0.125, 0.2293], ["Ge", 0.625, 0.875, 0.2293], ["Ge", 0.875, 0.625, 0.2293], ["Ge", 0.0, 0.25, 0.1834], ["Ge", 0.25, 0.0, 0.1834], ["Ge", 0.0, 0.75, 0.1834], ["Ge", 0.25, 0.5, 0.1834], ["Ge", 0.5, 0.25, 0.1834], ["Ge", 0.75, 0.0, 0.1834], ["Ge", 0.5, 0.75, 0.1834], ["Ge", 0.75, 0.5, 0.1834], ["Ge", 0.125, 0.125, 0.1376], ["Ge", 0.375, 0.375, 0.1376], ["Ge", 0.125, 0.625, 0.1376], ["Ge", 0.375, 0.875, 0.1376], ["Ge", 0.625, 0.125, 0.1376], ["Ge", 0.875, 0.375, 0.1376], ["Ge", 0.625, 0.625, 0.1376], ["Ge", 0.875, 0.875, 0.1376], ["Ge", 0.0027, 0.0016, 0.0896], ["Ge", 0.2537, 0.2446, 0.0913], ["Ge", 0.0034, 0.4992, 0.0902], ["Ge", 0.2484, 0.7499, 0.0895], ["Ge", 0.4961, 0.0015, 0.0903], ["Ge", 0.7534, 0.2534, 0.0907], ["Ge", 0.5056, 0.4952, 0.0927], ["Ge", 0.748, 0.755, 0.0928], ["Ge", 0.137, 0.3731, 0.0456], ["Ge", 0.373, 0.122, 0.0403], ["Ge", 0.1265, 0.8773, 0.0396], ["Ge", 0.38, 0.6182, 0.0489], ["Ge", 0.6356, 0.3821, 0.0432], ["Ge", 0.8912, 0.1451, 0.0445], ["Ge", 0.6233, 0.879, 0.0455], ["Ge", 0.8727, 0.6307, 0.0477], ["Ge", 0.0316, 0.2541, 0.9929], ["Ge", 0.2224, 0.0258, 0.9908], ["Ge", 0.9691, 0.772, 0.9995], ["Ge", 0.2873, 0.4719, 0.0012], ["Ge", 0.4982, 0.2642, 0.0006], ["Ge", 0.7678, 0.0051, 0.0081], ["Ge", 0.5121, 0.7311, 0.005], ["Ge", 0.7317, 0.5422, 0.9984], ["O", 0.1251, 0.3932, 0.8772], ["O", 0.676, 0.8469, 0.9153], ["O", 0.9992, 0.6947, 0.7284], ["O", 0.5766, 0.5808, 0.7996], ["Al", 0.78, 0.5455, 0.5313], ["O", 0.6682, 0.0192, 0.5774], ["O", 0.4361, 0.483, 0.5842], ["Al", 0.8563, 0.5042, 0.6325], ["O", 0.263, 0.9697, 0.9382], ["O", 0.8531, 0.6108, 0.6765], ["O", 0.4185, 0.7845, 0.9659], ["O", 0.998, 0.997, 0.7969], ["Al", 0.1561, 0.5752, 0.6365], ["O", 0.5256, 0.3857, 0.8408], ["O", 0.0301, 0.0968, 0.4947], ["Al", 0.0788, 0.3674, 0.7088], ["Al", 0.6748, 0.2997, 0.6398], ["Hf", 0.0786, 0.4708, 0.5603], ["O", 0.0521, 0.6154, 0.8803], ["O", 0.786, 0.9484, 0.7619], ["O", 0.0988, 0.6445, 0.4755], ["Hf", 0.6851, 0.0283, 0.8068], ["Hf", 0.7145, 0.1588, 0.904], ["O", 0.7931, 0.2522, 0.4986], ["O", 0.5966, 0.0612, 0.8672], ["O", 0.4017, 0.4783, 0.726], ["Hf", 0.4353, 0.4652, 0.794], ["O", 0.0543, 0.2784, 0.5697], ["Hf", 0.7873, 0.0182, 0.7005], ["Hf", 0.5269, 0.3938, 0.5434], ["O", 0.4486, 0.0465, 0.6227], ["Al", 0.9102, 0.2331, 0.6686], ["O", 0.131, 0.8866, 0.7432], ["Hf", 0.3219, 0.0676, 0.6722], ["O", 0.2469, 0.671, 0.7443], ["O", 0.0955, 0.7341, 0.6523], ["O", 0.0141, 0.9591, 0.8942], ["Hf", 0.2285, 0.8068, 0.6963], ["O", 0.9979, 0.3432, 0.9497], ["O", 0.7627, 0.6865, 0.5082], ["O", 0.3776, 0.4802, 0.8956], ["Al", 0.3603, 0.857, 0.5361], ["Hf", 0.114, 0.874, 0.6022], ["Hf", 0.3469, 0.6066, 0.554], ["Al", 0.4891, 0.3566, 0.7057], ["Hf", 0.1488, 0.3684, 0.8121], ["Al", 0.1515, 0.2798, 0.6162], ["O", 0.1987, 0.4242, 0.6098], ["O", 0.5623, 0.2246, 0.9503], ["O", 0.2566, 0.2028, 0.5233], ["O", 0.8889, 0.2044, 0.8973], ["Al", 0.9741, 0.3399, 0.8918], ["O", 0.6298, 0.8465, 0.8263], ["Hf", 0.4737, 0.3371, 0.9024], ["Hf", 0.8948, 0.2846, 0.7729], ["O", 0.0638, 0.267, 0.6644], ["Al", 0.9418, 0.7472, 0.669], ["O", 0.8934, 0.0838, 0.6495], ["O", 0.8264, 0.3451, 0.6435], ["O", 0.1245, 0.1375, 0.9732], ["O", 0.1509, 0.1239, 0.845], ["O", 0.256, 0.9405, 0.5655], ["O", 0.2937, 0.7541, 0.5018], ["O", 0.3536, 0.0617, 0.8116], ["O", 0.9396, 0.5017, 0.5139], ["Hf", 0.6863, 0.1698, 0.5418], ["Hf", 0.9675, 0.0947, 0.8522], ["O", 0.0468, 0.5084, 0.78], ["O", 0.93, 0.8283, 0.6151], ["O", 0.2908, 0.6494, 0.6606], ["O", 0.4188, 0.7528, 0.5703], ["O", 0.2074, 0.9048, 0.8411], ["Hf", 0.2166, 0.5454, 0.8967], ["O", 0.2651, 0.0947, 0.7368], ["Hf", 0.7016, 0.446, 0.8411], ["O", 0.5911, 0.3936, 0.6691], ["O", 0.608, 0.6264, 0.9815], ["O", 0.2571, 0.1674, 0.6166], ["Hf", 0.945, 0.8398, 0.7645], ["O", 0.8892, 0.7777, 0.869], ["Al", 0.577, 0.9023, 0.8777], ["O", 0.5668, 0.0857, 0.7672], ["O", 0.2043, 0.5324, 0.9596], ["O", 0.6682, 0.3256, 0.8908], ["Hf", 0.3034, 0.0547, 0.8727], ["Hf", 0.3554, 0.1084, 0.5632], ["Al", 0.0006, 0.1412, 0.5471], ["O", 0.9053, 0.8789, 0.7], ["O", 0.3973, 0.3721, 0.9757], ["O", 0.8601, 0.1788, 0.7202], ["O", 0.1799, 0.9501, 0.6528], ["O", 0.3136, 0.3159, 0.7964], ["O", 0.8516, 0.1274, 0.5624], ["Hf", 0.8909, 0.5633, 0.7427], ["Hf", 0.8801, 0.6115, 0.8974], ["O", 0.9627, 0.7456, 0.9428], ["Hf", 0.4135, 0.1778, 0.7656], ["O", 0.8065, 0.0129, 0.8675], ["O", 0.4141, 0.3549, 0.4812], ["O", 0.8066, 0.699, 0.7773], ["O", 0.8699, 0.4455, 0.8727], ["Al", 0.6789, 0.6999, 0.8131], ["O", 0.217, 0.4506, 0.5191], ["O", 0.2506, 0.5359, 0.8172], ["O", 0.9276, 0.4006, 0.7166], ["O", 0.6539, 0.3022, 0.5833], ["O", 0.3702, 0.2067, 0.8905], ["O", 0.6663, 0.4522, 0.5137], ["O", 0.4629, 0.5593, 0.5058], ["O", 0.9899, 0.2788, 0.8299], ["O", 0.796, 0.4303, 0.7854], ["O", 0.4928, 0.207, 0.5455], ["O", 0.3663, 0.9091, 0.6952], ["Al", 0.3374, 0.8325, 0.9237], ["O", 0.7073, 0.9328, 0.6516], ["O", 0.5211, 0.3289, 0.7612], ["O", 0.4328, 0.9825, 0.5133], ["O", 0.1739, 0.6289, 0.5778], ["O", 0.6229, 0.1183, 0.4774], ["O", 0.062, 0.7463, 0.8081], ["O", 0.4122, 0.2184, 0.6983], ["O", 0.786, 0.5399, 0.5861], ["Al", 0.1465, 0.6297, 0.7858], ["O", 0.7252, 0.6132, 0.8595], ["Hf", 0.1818, 0.008, 0.7878], ["O", 0.0846, 0.2839, 0.7569], ["O", 0.6642, 0.1508, 0.6591], ["Al", 0.6006, 0.0325, 0.6292], ["Al", 0.2903, 0.5626, 0.7063], ["Hf", 0.8422, 0.8932, 0.9162], ["O", 0.1618, 0.4859, 0.692], ["O", 0.4244, 0.9058, 0.8854], ["O", 0.7512, 0.0546, 0.9538], ["O", 0.8753, 0.8928, 0.4824], ["O", 0.7969, 0.1699, 0.8083], ["O", 0.0068, 0.5218, 0.619], ["Hf", 0.8431, 0.9803, 0.6015], ["O", 0.8101, 0.5412, 0.9506], ["Hf", 0.0817, 0.8, 0.8708], ["O", 0.2349, 0.733, 0.9017], ["O", 0.0242, 0.0084, 0.5789], ["O", 0.8673, 0.8932, 0.9874]]}, "definitions": "The barrier for holes is the channel's valence edge less the insulator's, and that for electrons is the insulator's conduction edge less the channel's. By our own rule, the glass's valence edge passes over one filled level for every 20 anions, which in oxides usually puts it 0.2 to 0.7 eV under the highest, and with nitrogen can put it further. Its conduction edge passes over up to as many empty levels that are spread over fewer than ten atoms.", "run_times": ["r²SCAN and HSE06 on the channel's crystal in our DFT code (8 atoms): 44 s on 16 vCPUs (Intel Xeon).", "melt, quench and vibrations of the glass with PET-MAD, 6 runs (112 atoms): 1,629 to 2,533 s each on 4 vCPUs (AMD EPYC).", "r²SCAN relaxation of the glass in our DFT code, 6 runs (112 atoms): 223 to 724 s each on 16 vCPUs (AMD EPYC, Intel Xeon).", "levels of the glass in our DFT code, once with HSE06 and twice with dielectric-dependent PBE0, 6 runs (112 atoms): 414 to 774 s each on 16 vCPUs (AMD EPYC, Intel Xeon).", "melt and quench of the insulator on the channel with PET-MAD, 10 runs (230 atoms): 593 to 1,357 s each on 16 vCPUs (AMD EPYC, Intel Xeon).", "r²SCAN relaxation of the stack in our DFT code, 10 runs (230 atoms): 301 to 715 s each on 16 vCPUs (AMD EPYC, Intel Xeon)."]}